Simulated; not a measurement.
{"formula": "Ca2Bi2O5", "space_group": "P-1", "property": "electric field gradients and quadrupole couplings", "method": {"name": "r²SCAN", "program": "dft", "known_error": "In our tests on 74 crystals, 83 quadrupole couplings of various elements lay typically 10% from the measured ones, and within 25% four times in five, though small ones can be far off."}, "notes": ["The gradients are for atoms at rest. Vzz is the tensor's principal value of largest size. A coupling is the size of eQVzz/h, for the isotope's tabulated quadrupole moment Q (Stone, IAEA, INDC(NDS)-0833, 2021, and for Bi arXiv:2503.19488). A site's number counts its element's sites in the structure's order. The gradients are calculated with harder PAW data than usual, which can change the gradients at elements other than Bi by about a tenth.", "Spin–orbit coupling is left out, which can move the gradients at and beside Bi. In our tests it moved some heavy elements' by next to nothing, and Bi's in Bi₂Se₃ by over half."], "caution": "Some of these results are doubtful; see the notes after them.", "structure": {"cell": {"a": 10.112, "b": 10.165, "c": 10.524, "alpha": 107.45, "beta": 116.87, "gamma": 93.32}, "sites": [["Ca", "2i", 0.0232, 0.4407, 0.3368], ["Ca", "2i", 0.071, 0.6709, 0.161], ["Ca", "2i", 0.1552, 0.9101, 0.9771], ["Ca", "2i", 0.2992, 0.2841, 0.1855], ["Ca", "2i", 0.3947, 0.653, 0.4848], ["Ca", "2i", 0.3993, 0.8426, 0.8538], ["Bi", "2i", 0.0727, 0.8116, 0.5341], ["Bi", "2i", 0.189, 0.0734, 0.3326], ["Bi", "2i", 0.2507, 0.1655, 0.8215], ["Bi", "2i", 0.2926, 0.5572, 0.0138], ["Bi", "2i", 0.3484, 0.4248, 0.6478], ["Bi", "2i", 0.4793, 0.9305, 0.3051], ["O", "2i", 0.0248, 0.0636, 0.7223], ["O", "2i", 0.0722, 0.5858, 0.9231], ["O", "2i", 0.1029, 0.1203, 0.1382], ["O", "2i", 0.12, 0.4239, 0.5786], ["O", "2i", 0.1362, 0.769, 0.7366], ["O", "2i", 0.152, 0.6708, 0.4081], ["O", "2i", 0.1949, 0.3403, 0.9668], ["O", "2i", 0.2228, 0.8829, 0.22], ["O", "2i", 0.3015, 0.959, 0.6773], ["O", "2i", 0.3254, 0.4049, 0.4339], ["O", "2i", 0.3315, 0.0897, 0.9968], ["O", "2i", 0.3251, 0.606, 0.232], ["O", "2i", 0.3991, 0.8324, 0.0724], ["O", "2i", 0.4286, 0.1331, 0.3409], ["O", "2i", 0.441, 0.638, 0.7257]], "relaxed_in": "r²SCAN", "starting_structure": "a calculated one from the Materials Project"}, "values": {"sites": {"Ca1": {"Vzz_1e21_V_per_m2": 4.79, "asymmetry": 0.52, "isotope": "43Ca", "quadrupole_coupling_size_MHz": 4.72, "highest_NQR_line_MHz": 0.983}, "Ca2": {"Vzz_1e21_V_per_m2": 2.81, "asymmetry": 0.42, "isotope": "43Ca", "quadrupole_coupling_size_MHz": 2.78, "highest_NQR_line_MHz": 0.584}, "Ca3": {"Vzz_1e21_V_per_m2": 3.24, "asymmetry": 0.98, "isotope": "43Ca", "quadrupole_coupling_size_MHz": 3.2, "highest_NQR_line_MHz": 0.616}, "Ca4": {"Vzz_1e21_V_per_m2": 3.56, "asymmetry": 0.54, "isotope": "43Ca", "quadrupole_coupling_size_MHz": 3.52, "highest_NQR_line_MHz": 0.73}, "Ca5": {"Vzz_1e21_V_per_m2": -2.58, "asymmetry": 0.49, "isotope": "43Ca", "quadrupole_coupling_size_MHz": 2.54, "highest_NQR_line_MHz": 0.531}, "Ca6": {"Vzz_1e21_V_per_m2": -3.47, "asymmetry": 0.62, "isotope": "43Ca", "quadrupole_coupling_size_MHz": 3.42, "highest_NQR_line_MHz": 0.703}, "Bi1": {"Vzz_1e21_V_per_m2": 49.9, "asymmetry": 0.89, "Vzz_axis": "at 80° to its shortest bond (to O)", "isotope": "209Bi", "quadrupole_coupling_size_MHz": 509, "highest_NQR_line_MHz": 79.2}, "Bi2": {"Vzz_1e21_V_per_m2": -71.0, "asymmetry": 0.66, "Vzz_axis": "at 40° to its shortest bond (to O)", "isotope": "209Bi", "quadrupole_coupling_size_MHz": 724, "highest_NQR_line_MHz": 116}, "Bi3": {"Vzz_1e21_V_per_m2": -64.9, "asymmetry": 0.49, "Vzz_axis": "at 36° to its shortest bond (to O)", "isotope": "209Bi", "quadrupole_coupling_size_MHz": 663, "highest_NQR_line_MHz": 108}, "Bi4": {"Vzz_1e21_V_per_m2": -64.3, "asymmetry": 0.66, "Vzz_axis": "at 48° to its shortest bond (to O)", "isotope": "209Bi", "quadrupole_coupling_size_MHz": 656, "highest_NQR_line_MHz": 105}, "Bi5": {"Vzz_1e21_V_per_m2": -51.2, "asymmetry": 0.3, "Vzz_axis": "at 52° to its shortest bond (to O)", "isotope": "209Bi", "quadrupole_coupling_size_MHz": 523, "highest_NQR_line_MHz": 86.5}, "Bi6": {"Vzz_1e21_V_per_m2": -57.0, "asymmetry": 0.9, "Vzz_axis": "at 44° to its shortest bond (to O)", "isotope": "209Bi", "quadrupole_coupling_size_MHz": 581, "highest_NQR_line_MHz": 90.1}, "O1": {"Vzz_1e21_V_per_m2": 10.1, "asymmetry": 0.23, "isotope": "17O", "quadrupole_coupling_size_MHz": 6.24, "highest_NQR_line_MHz": 1.85}, "O2": {"Vzz_1e21_V_per_m2": 8.81, "asymmetry": 0.1, "isotope": "17O", "quadrupole_coupling_size_MHz": 5.45, "highest_NQR_line_MHz": 1.63}, "O3": {"Vzz_1e21_V_per_m2": 8.78, "asymmetry": 0.18, "isotope": "17O", "quadrupole_coupling_size_MHz": 5.43, "highest_NQR_line_MHz": 1.62}, "O4": {"Vzz_1e21_V_per_m2": 6.38, "asymmetry": 0.34, "isotope": "17O", "quadrupole_coupling_size_MHz": 3.95, "highest_NQR_line_MHz": 1.16}, "O5": {"Vzz_1e21_V_per_m2": 7.59, "asymmetry": 0.3, "isotope": "17O", "quadrupole_coupling_size_MHz": 4.7, "highest_NQR_line_MHz": 1.39}, "O6": {"Vzz_1e21_V_per_m2": 6.93, "asymmetry": 0.18, "isotope": "17O", "quadrupole_coupling_size_MHz": 4.29, "highest_NQR_line_MHz": 1.28}, "O7": {"Vzz_1e21_V_per_m2": 4.5, "asymmetry": 0.71, "isotope": "17O", "quadrupole_coupling_size_MHz": 2.79, "highest_NQR_line_MHz": 0.773}, "O8": {"Vzz_1e21_V_per_m2": 6.13, "asymmetry": 0.83, "isotope": "17O", "quadrupole_coupling_size_MHz": 3.8, "highest_NQR_line_MHz": 1.03}, "O9": {"Vzz_1e21_V_per_m2": 6.32, "asymmetry": 0.63, "isotope": "17O", "quadrupole_coupling_size_MHz": 3.91, "highest_NQR_line_MHz": 1.1}, "O10": {"Vzz_1e21_V_per_m2": 7.52, "asymmetry": 0.32, "isotope": "17O", "quadrupole_coupling_size_MHz": 4.66, "highest_NQR_line_MHz": 1.37}, "O11": {"Vzz_1e21_V_per_m2": 8.0, "asymmetry": 0.1, "isotope": "17O", "quadrupole_coupling_size_MHz": 4.95, "highest_NQR_line_MHz": 1.48}, "O12": {"Vzz_1e21_V_per_m2": 7.88, "asymmetry": 0.08, "isotope": "17O", "quadrupole_coupling_size_MHz": 4.88, "highest_NQR_line_MHz": 1.46}, "O13": {"Vzz_1e21_V_per_m2": 7.77, "asymmetry": 0.29, "isotope": "17O", "quadrupole_coupling_size_MHz": 4.81, "highest_NQR_line_MHz": 1.42}, "O14": {"Vzz_1e21_V_per_m2": 6.6, "asymmetry": 0.5, "isotope": "17O", "quadrupole_coupling_size_MHz": 4.08, "highest_NQR_line_MHz": 1.17}, "O15": {"Vzz_1e21_V_per_m2": 7.49, "asymmetry": 0.11, "isotope": "17O", "quadrupole_coupling_size_MHz": 4.64, "highest_NQR_line_MHz": 1.39}}}, "ground_state": {"method": "r²SCAN", "program": "dft", "energy_above_hull_meV_per_atom": 7, "magnetic_order": "none"}, "notes_on_the_results": {"notes": ["By Löwdin's projections, Bi2's p orbital along the axis of Vzz holds 0.80 electrons, and the two across it 0.55 each on average; Bi3's p orbital along the axis of Vzz holds 0.79 electrons, and the two across it 0.56 each on average; Bi4's p orbital along the axis of Vzz holds 0.81 electrons, and the two across it 0.57 each on average. These counts move charge from anions to cations, so they compare only between sites with like neighbours, and to about 0.03 electron. In our tests such counts followed large changes of a gradient, but not always those of about 10%.", "Where the asymmetry is near 1, Vzz's sign and axis say little.", "The remaining notes are on the crystal's structure and ground state.", "Learned potentials relaxed some other structures of this formula and put them higher, and DFT didn't calculate them, so one may still be lower.", "Without spin–orbit coupling, a wide gap in r²SCAN of an oxide of Bi is typically within about 10% of the measured edge of absorption."]}, "run_times": {"this_property": ["r²SCAN single point with electric field gradients (54 atoms, 48 k-points, 800 eV cutoff): 2.9 min on 16 vCPUs (AMD EPYC).", "r²SCAN single point (54 atoms, 48 k-points): 83 s on 16 vCPUs (AMD EPYC).", "Together these used 68 vCPU-minutes."]}}